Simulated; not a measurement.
{"formula": "Sr8Cu3In4N5", "space_group": "Immm", "property": "optical response and colour of a metal", "method": {"name": "r²SCAN", "program": "dft", "known_error": "In our tests on 21 metals, its reflectance near 633 nm missed the measured one by 4 percentage points in the median, but by 19 to 28 in copper, TiN and AuAl₂, and in an earlier test by 38 in VN."}, "notes": ["The spectrum is that of independent particles, without local fields or spin–orbit coupling. The free electrons' damping isn't calculated, but taken as 0.1 eV. The transitions between bands are smeared by 0.1 eV, and their lifetimes, which would smooth peaks and dips, are left out.", "A reflectance is a flat surface's at normal incidence, and the colour is that of its mirror reflection in daylight. They and ε are means over polarisations. The film is free-standing and has that mean ε, and the sunlight is AM1.5G. The sphere is far smaller than the wavelength, and a value for a range is a mean over photon energy. The dip is the lowest clear local minimum from 390 to 750 nm, and its place is only rough.", "The lowest plasmon is taken as the first energy at which ε₁ rises through zero with an ε₂ under 2, or under 5 if that zero is sharp. The strongest peak of energy loss can lie far higher."], "caution": "Some of these results are doubtful; see the notes after them.", "structure": {"cell": {"a": 3.819, "b": 12.393, "c": 18.948}, "sites": [["Sr", "8l", 0, 0.3482, 0.4019], ["Sr", "8l", 0, 0.352, 0.2109], ["Cu", "2a", 0, 0, 0], ["Cu", "4i", 0, 0, 0.1924], ["In", "4g", 0, 0.35, 0], ["In", "4i", 0, 0, 0.4177], ["N", "2b", 0, 0.5, 0.5], ["N", "8l", 0, 0.1506, 0.1944]], "relaxed_in": "r²SCAN", "starting_structure": "a measured one from the Crystallography Open Database"}, "values": {"unscreened_plasma_energy_of_free_electrons_eV": 2.4, "least_unscreened_plasma_energy_over_polarisations_eV": 0.48, "polarisation_of_plasmon_and_onset": "along a", "lowest_plasmon_eV": 1.04, "interband_onset_eV": null, "width_of_clear_window_above_plasmon_eV": 0.0, "reflectance_percent": {"450 nm": 44, "550 nm": 43, "633 nm": 44, "650 nm": 44}, "permittivity_at_633_nm": {"ε1": 9.9, "ε2": 12}, "dip_in_reflectance": {"wavelength_nm": 500, "reflectance_percent": 42}, "interband_ε2": {"0.5 eV": 2.1, "0.75 eV": 1.2, "1 eV": 2.0, "1.25 eV": 3.8, "1.5 eV": 15, "2 eV": 12, "3 eV": 13, "5 eV": 3.7}, "colour_CIELAB": {"L*": 72, "a*": 1, "b*": -1, "C*": 2}, "sunlight_absorbed_by_an_opaque_piece_percent": 57, "daylight_through_a_10_nm_film_percent": 32, "width_of_hyperbolic_range_eV": 0.68, "absorption_of_a_small_sphere_in_water_um2_per_um3": {"400 to 700 nm": 15, "700 to 1350 nm": 4.2}, "mean_interband_ε2_from_800_to_2500_nm": 4.2}, "ground_state": {"method": "r²SCAN", "program": "dft", "energy_above_hull_meV_per_atom": 0, "magnetic_order": "none"}, "notes_on_the_results": {"notes": ["The free electrons' plasma energy is 2.40 eV (4.1 along a, 0.5 along b and 0.5 along c). The plasmon is given for light polarised along a, where the crystal conducts best. With the transitions between bands, the lowest plasmon lies at 1.04 eV, where that polarisation's ε₁ rises through zero and ε₂, with the free electrons' part, is 2.5. With such a loss a zero counts only if its width is under a fifth of its energy, and this one's width is 0.10 eV, which depends on the assumed damping. By axis, the lowest plasmons are: 1.04 eV along a, none under 8 eV (a zero at 6.75 eV is too damped) along b and none under 8 eV (a zero at 0.11 eV is too damped) along c.", "Up to 8 eV, the mean ε₂ of the transitions between bands has local peaks of 14 at 1.6 eV and 14 at 2.6 eV. For light polarised along a, the ε₂ of the transitions between bands is already over 1 at 0.3 eV, the lowest energy that is looked at, so no onset is given. But it falls under 1 higher up. Counting only energies below 5 eV, it stays there longest from 0.33 eV, and that stretch ends at 1.04 eV. It stays under 1 from the plasmon up to 1.04 eV, which is a clear window of 0.00 eV, less than the transitions are smeared by.", "At 633 nm, by axis, ε is −0.75 + 10i along a, 19 + 12i along b and 11 + 14i along c.", "Between 0.5 and 5 eV, a small sphere of it in water absorbs with its most prominent peak at 0.97 eV, where its cross-section for each volume is 13 μm² per μm³ and ε is −3.3 + 2.7i for the polarisation that absorbs most. By 5 eV that cross-section has risen further, to 102. The sphere's plasmon needs ε₁ near −3.5 and a small ε₂.", "From 0.3 eV, the lowest energy that is looked at, to 0.98 eV the crystal is hyperbolic: ε₁ is negative for one polarisation and positive for another, and in both larger in size than ε₂. The loss matters least at 0.55 eV, where ε is −45 + 10i along a, 14 + 1.5i along b and 11 + 4.0i along c. Its upper end is set by the negative ε₁, and just beyond it ε is −2.3 + 2.7i along a.", "Its free electrons move almost only along one direction. Such a metal often opens a gap by a Peierls distortion, which needs a larger cell or less symmetry than the relaxation allows."]}, "run_times": {"this_property": ["r²SCAN single point with independent-particle optics (20 atoms, 144 k-points, 166 empty bands): 49 min on 16 vCPUs (AMD EPYC)."]}}